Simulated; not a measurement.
{"formula": "La2Pd2Pt5Sb", "space_group": "P4/mbm", "property": "relaxed structure and formation energy", "method": {"name": "r²SCAN", "program": "our DFT code", "known_error": "On alloys and other crystals with few anions or none in our tests, it missed measured formation enthalpies by 0.05 eV per atom and volumes by 1.5% on average. Its competing phases and elements may have used any of our builds. Put on one zero, their energies agreed within 0.13 meV per atom in nine of ten, but about one magnetic run in fifty ended in another state."}, "notes": ["A learned potential took the relaxation's first steps, and DFT finished it. No distortion of lower symmetry was looked for, except any that an order of spins or orbitals brings, so the crystal may be unstable against one.", "The values with spin–orbit coupling rest on a further run, with no atom moved. All the others leave it out. In our tests on six compounds, our DFT code and VASP differed by 0.01 eV per atom on average in the coupling's effect on the formation energy.", "The hull is built from a list of measured and predicted phases of these elements, in the same method. Most of those were relaxed by a learned potential and then loosely by DFT, which in a few left the potential's cell as it was.", "In our tests the cohesive energies of 22 transition metals missed by 0.4 eV per atom on average, and a compound carries its elements' errors in proportion.", "The states at the Fermi level are averaged over about 0.1 eV.", "A label such as Pt1 counts that element's sites, in the structure's order.", "Our list of phases has no other structure of this formula, so none was compared."], "structure": {"cell": {"a": 9.677, "c": 4.098}, "sites": [["La", "4g", 0.1716, 0.6716, 0], ["Pd", "4g", 0.3718, 0.8718, 0], ["Pt", "2c", 0, 0.5, 0.5], ["Pt", "8j", 0.0579, 0.206, 0.5], ["Sb", "2a", 0, 0, 0]], "relaxed_in": "r²SCAN", "before_relaxation": {"source": "a calculated one from the Alexandria database", "space_group": "P4/mbm", "cell": {"a": 9.719, "c": 4.134}, "sites": [["La", "4g", 0.1716, 0.6716, 0], ["Pd", "4g", 0.3724, 0.8724, 0], ["Pt", "2c", 0, 0.5, 0.5], ["Pt", "8j", 0.0593, 0.2053, 0.5], ["Sb", "2a", 0, 0, 0]]}}, "values": {"formation_energy_eV_per_atom": -0.856, "energy_above_hull_meV_per_atom": 64, "cohesive_energy_eV_per_atom": 5.56, "band_gap_eV": 0.0, "states_at_fermi_level_per_eV_per_atom": 0.27, "unenhanced_sommerfeld_coefficient_mJ_per_K2_per_mol_of_atoms": 0.64, "density_g_per_cm3": 13.74, "volume_Å3_per_atom": 19.19, "magnetic_order": "none", "formation_energy_with_spin_orbit_eV_per_atom": -0.818, "band_gap_with_spin_orbit_eV": 0.0, "states_at_fermi_level_with_spin_orbit_per_eV_per_atom": 0.31, "dimensions_of_bonding": 3, "is_polar": false, "nearest_neighbours_Å": {"Pd–Pt": 2.69, "La–Pd": 2.74, "Pt–Sb": 2.91}, "neighbours": {"La": "3 Pd (1 at 2.74 and 2 at 2.93 Å), 10 Pt (2 at 3.12, 4 at 3.25 and 4 at 3.34 Å) and 2 Sb at 3.59 Å", "Pd": "6 Pt (4 at 2.69 and 2 at 2.70 Å) and 3 La (1 at 2.74 and 2 at 2.93 Å)", "Pt1": "4 Pd at 2.70 Å, 4 Pt at 2.90 Å and 4 La at 3.12 Å", "Pt2": "2 Pd at 2.69 Å, 4 Pt (1 at 2.90, 2 at 2.93 and 1 at 3.23 Å), 2 Sb at 2.91 Å and 4 La (2 at 3.25 and 2 at 3.34 Å)", "Sb": "8 Pt at 2.91 Å and 4 La at 3.59 Å"}, "shortest_distances_of_other_pairs_Å": {"Pd–Pd": 3.51, "Pd–Sb": 3.81}, "lowest_mixture_of_other_formulas": [{"formula": "La2Pt7", "space_group": "R-3m", "share_of_atoms": 0.602, "formation_energy_eV_per_atom": -0.962, "structure_is_by_analogy": true}, {"formula": "La2Pd9Sb3", "space_group": "Cmcm", "share_of_atoms": 0.242, "formation_energy_eV_per_atom": -0.771, "structure_is_by_analogy": true}, {"formula": "LaPtSb", "space_group": "P6_3mc", "share_of_atoms": 0.095, "formation_energy_eV_per_atom": -1.339, "structure_is_by_analogy": true}, {"formula": "Pd8Sb3", "space_group": "R-3c", "share_of_atoms": 0.061, "formation_energy_eV_per_atom": -0.45, "structure_is_from": "the Materials Project"}], "energy_above_that_mixture_meV_per_atom": 64}, "notes_on_the_results": {"notes": ["The formation energy is relative to double hcp La, fcc Pd (ferromagnetic in r²SCAN, unlike the real metal; the moments lower that metal by about 10 meV per Pd atom), fcc Pt and rhombohedral Sb.", "No lower state came from starting with parallel spins.", "Its electrons could fill whole bands, but these overlap the next by at least 1.42 eV."]}, "run_times": {"relaxation_and_ground_state": ["The learned potential PET-MAD, first guess at the structure, which DFT may not use (20 atoms): 17 s on 4 vCPUs (AMD EPYC).", "Our DFT code, r²SCAN single point, 4 runs (20 atoms): from 24 s (24 k-points, spin-polarised) to 66 s (80 k-points, spin-polarised, light settings) on 4 vCPUs (Intel Xeon), summing to 3.0 min.", "Our DFT code, r²SCAN single point (20 atoms, 224 k-points): 44 s on 16 vCPUs (Intel Xeon).", "Our DFT code, r²SCAN relaxation (20 atoms, 108 k-points, 5 steps): 14 s on 16 vCPUs (AMD EPYC).", "Our DFT code, r²SCAN single point with band energies (20 atoms, 108 k-points, bands at 90 k-points): 33 s on 16 vCPUs (Intel Xeon).", "Our DFT code, r²SCAN single point with density of states (20 atoms, 63 k-points, 504-point k-mesh for the density of states): 19 s on 16 vCPUs (Intel Xeon).", "Our DFT code, r²SCAN+SOC single point with density of states (20 atoms, 63 k-points, 504-point k-mesh for the density of states): 1.8 min on 16 vCPUs (Intel Xeon).", "Together these used 72 vCPU-minutes."]}}